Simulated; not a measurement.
{"material": "P6₃/m Ti₃Se₄(11-20) on Pnma MoGe₂(100)", "family": "joints between two conductors", "design": {"substrate": "MoGe2", "film": "Ti3Se4", "fit": 1}, "method": "One abrupt interface between two stoichiometric slabs in vacuum, at 0 K, with the film strained to the substrate. Indices are on the axes of each space group's standard setting. Each crystal was relaxed beforehand in r²SCAN+rVV10 in VASP. The learned potential PET-MAD ranked its faces and endings, and with D3 chose the arrangement, and but for magnetic metals and some other magnets set the film's thinning and inner displacements and each slab's far face, which DFT holds as they are. r²SCAN+rVV10 in our DFT code (PAW, 480 eV, dipole correction) relaxed up to 6 Å on each side of the interface, and the same atoms of each slab alone, for up to three pairs of endings. The values are those of the pair with the highest work of separation less the cost of its two cuts, which is the potential's less what the bare slabs gain in DFT.", "check_against_measurements": {"summary": "The works were compared with published values for 30 pairs. The 6 pairs of solid elements, whose values rest on estimated surface energies, were 0.27 J/m² off (root mean square), but the 24 of a metal on a carbide, nitride or boride, mostly measured as liquid drops and then raised by 28% (the median by which the solid metals' calculated surface energies exceed their liquids' measured surface tensions), were 1.3 J/m² too high on average, and their differences hardly beat predicting none (1.15 against 1.26 J/m²). The work functions of 41 faces, nearly all of elements, were 0.31 eV off, and 0.11 eV too low on average. Works between other compounds, and the distance, are unchecked. About a fifth of the library was added after this comparison: most of its magnets, ordered alloys and semimetals, every crystal of over 24 atoms, and those with Pr, Nd or a noble gas.", "properties": {"work of separation": {"bar": "missed, with an error in a change of 1.18 J/m², against a bar of 0.45 and 1.44 for predicting no change", "least_change_taken_as_resolved": "1.45 J/m²"}, "contact potential": {"bar": "missed, with an error in a change of 0.41 eV, against a bar of 0.30 and 0.82 for predicting no change", "least_change_taken_as_resolved": "0.45 eV"}}}, "warnings": ["Nothing tests how far the two crystals would react in time, or whether this interface could be grown. Other faces, endings or oxygen contents can give very different values."], "substrate": {"formula": "MoGe2", "space_group": "Pnma", "lattice_lengths_A": [6.334, 3.451, 8.56], "face": "(100)", "cells_in_the_ending": 1, "outer_planes_before_relaxing": "Ge, Ge at 0.5 Å, Mo₂ at 1.2 Å, Ge at 1.9 Å", "on_the_relaxed_bare_face": "each element's outermost atom lies at a depth of 0.0 Å for Ge and 1.1 Å for Mo", "bare_work_function_eV": 4.89}, "film": {"formula": "Ti3Se4", "space_group": "P6_3/m", "lattice_lengths_A": [9.857, 9.857, 3.568], "face": "(11-20)", "cells_in_the_ending": 1, "outer_planes_before_relaxing": "Se, Ti at 0.8 Å, TiSe at 1.2 Å, TiSe₂ at 1.9 Å (the cut goes through a plane of Se₂, and leaves it partly filled, with Se)", "on_the_relaxed_bare_face": "each element's outermost atom lies at a depth of 0.0 Å for Se and 1.1 Å for Ti", "note": "The lattice lengths are the unstrained crystal's, and the bare levels the strained film's.", "bare_work_function_eV": 4.51}, "fit": "1 cell of Ti₃Se₄(11-20) on 2 of MoGe₂(100), with [0001] along [010], in 59.1 Å² and 90 atoms; the film is strained by +0.3% and −3.3% in the plane and +1.0% along its normal", "values": {"work_of_separation_J_per_m2": 1.4, "shortest_distance_across_A": 2.5, "contact_potential_eV": -0.38}, "standard_errors": {}, "definitions": {"work_of_separation_J_per_m2": "The energy to part the interface into two relaxed slabs, with the film still strained.", "shortest_distance_across_A": "The shortest distance between an atom of the substrate and one of the film.", "contact_potential_eV": "The film's work function less the substrate's, on the bare faces that join."}, "search": ["the learned potential PET-MAD, with D3's dispersion, relaxed 32 placings, and has a work of separation of 1.43 J/m² for this one", "MoGe₂ ends, before relaxing and in one cell of its face, in Ge, Ge at 0.5 Å, Mo₂ at 1.2 Å, Ge at 1.9 Å", "Ti₃Se₄ ends, before relaxing and in one cell of its face, in Se, Ti at 0.8 Å, TiSe at 1.2 Å, TiSe₂ at 1.9 Å (the cut goes through a plane of Se₂, and leaves it partly filled, with Se)"], "other_endings": [], "bonding": "shortest distance across 2.50 Å (Ti–Ge, the film's atom first); contacts within 1.17 times their covalent radii and 0.7 Å of both atoms' shortest: Ti–Ge 6.8 per nm² at 2.50–2.73 Å, Se–Mo 6.8 per nm² at 2.62–2.95 Å", "structure": {"cell_A": [[3.451, 0.0, 0.0], [0.0, 17.121, 0.0], [0.0, 0.0, 40.32]], "symbols": "Ge Ge Mo Mo Ge Ge Ge Ge Mo Mo Ge Ge Ge Ge Mo Mo Ge Ge Ge Ge Mo Mo Ge Ge Ge Ge Mo Mo Ge Ge Ge Ge Mo Mo Ge Ge Ge Ge Mo Mo Ge Ge Ge Ge Mo Mo Ge Ge Se Ti Ti Se Se Ti Se Se Ti Se Se Ti Ti Se Se Ti Ti Se Se Ti Se Se Ti Se Se Ti Ti Se Se Ti Ti Se Se Ti Se Se Ti Se Se Ti Ti Se", "substrate_atoms": 48, "positions_from_the_learned_potential_A": [[0.87, 7.59, 6.6], [0.86, 3.92, 6.88], [0.86, 1.46, 7.72], [2.59, 5.75, 7.64], [2.59, 8.21, 8.35], [2.59, 3.13, 8.77], [0.86, 5.39, 9.56], [0.86, 0.34, 10.05], [0.86, 2.8, 10.8], [2.59, 7.08, 10.78], [2.59, 4.62, 11.49], [2.59, 1.12, 11.94], [0.86, 7.44, 12.74], [0.86, 3.93, 13.18], [0.86, 1.43, 13.92], [2.59, 5.74, 13.9], [2.59, 8.21, 14.65], [2.59, 3.13, 14.99], [0.86, 5.35, 15.92], [0.86, 0.29, 16.44], [0.86, 2.76, 16.89], [2.59, 7.07, 17.05], [2.59, 4.4, 17.79], [2.59, 1.35, 18.28], [0.87, 16.15, 6.6], [0.86, 12.48, 6.88], [0.86, 10.02, 7.72], [2.59, 14.31, 7.64], [2.59, 16.77, 8.35], [2.59, 11.69, 8.77], [0.86, 13.95, 9.56], [0.86, 8.9, 10.05], [0.86, 11.36, 10.8], [2.59, 15.64, 10.78], [2.59, 13.18, 11.49], [2.59, 9.68, 11.94], [0.86, 16.0, 12.74], [0.86, 12.51, 13.18], [0.86, 10.02, 13.91], [2.59, 14.32, 13.9], [2.59, 16.74, 14.71], [2.59, 11.75, 15.01], [0.86, 14.04, 15.96], [0.86, 8.96, 16.37], [0.86, 11.45, 16.9], [2.59, 15.64, 17.22], [2.58, 13.13, 17.82], [2.59, 9.93, 18.11], [2.59, 10.12, 33.72], [0.87, 11.71, 32.61], [0.86, 8.84, 32.18], [2.59, 0.96, 32.39], [2.6, 13.57, 32.6], [2.59, 15.81, 31.48], [2.59, 7.07, 31.64], [0.86, 10.62, 30.39], [0.86, 1.11, 30.55], [0.87, 3.85, 30.4], [0.87, 15.74, 29.76], [2.59, 8.83, 29.76], [2.59, 5.43, 29.43], [0.87, 7.23, 28.66], [2.59, 1.48, 28.65], [0.87, 3.3, 27.89], [0.86, 17.06, 27.5], [2.59, 9.93, 27.41], [2.59, 4.83, 26.9], [2.59, 7.46, 26.74], [2.59, 15.46, 26.62], [0.86, 1.8, 25.7], [0.87, 9.8, 25.57], [0.87, 12.44, 25.41], [0.87, 7.33, 24.9], [2.59, 0.2, 24.81], [2.59, 13.98, 24.36], [0.86, 15.76, 23.55], [2.59, 10.1, 23.73], [0.87, 11.84, 22.93], [0.86, 8.54, 22.67], [2.59, 1.18, 22.25], [2.59, 13.31, 21.85], [2.59, 15.88, 21.54], [2.59, 6.83, 22.13], [0.86, 10.24, 20.83], [0.86, 1.21, 20.4], [0.86, 3.77, 20.81], [0.86, 15.9, 19.52], [2.59, 8.5, 20.21], [2.59, 5.39, 20.16], [0.86, 6.99, 19.04]], "relaxed_positions_A": [[0.87, 7.59, 6.6], [0.86, 3.92, 6.88], [0.86, 1.46, 7.72], [2.59, 5.75, 7.64], [2.59, 8.21, 8.35], [2.59, 3.13, 8.77], [0.86, 5.39, 9.56], [0.86, 0.34, 10.05], [0.86, 2.8, 10.8], [2.59, 7.08, 10.78], [2.59, 4.62, 11.49], [2.59, 1.12, 11.94], [0.86, 7.44, 12.74], [0.86, 3.92, 13.19], [0.86, 1.43, 13.94], [2.59, 5.74, 13.92], [2.59, 8.21, 14.66], [2.59, 3.13, 15.02], [0.86, 5.35, 15.91], [0.86, 0.31, 16.49], [0.86, 2.8, 16.95], [2.59, 7.06, 17.09], [2.59, 4.41, 17.82], [2.59, 1.38, 18.33], [0.87, 16.15, 6.6], [0.86, 12.48, 6.88], [0.86, 10.02, 7.72], [2.59, 14.31, 7.64], [2.59, 16.77, 8.35], [2.59, 11.69, 8.77], [0.86, 13.95, 9.56], [0.86, 8.9, 10.05], [0.86, 11.36, 10.8], [2.59, 15.64, 10.78], [2.59, 13.18, 11.49], [2.59, 9.68, 11.94], [0.86, 16.0, 12.74], [0.86, 12.52, 13.21], [0.86, 10.02, 13.91], [2.59, 14.33, 13.94], [2.59, 16.75, 14.74], [2.59, 11.76, 15.03], [0.86, 14.03, 16.02], [0.86, 8.96, 16.4], [0.86, 11.48, 16.92], [2.59, 15.66, 17.27], [2.59, 13.11, 17.95], [2.59, 10.0, 18.15], [2.59, 10.1, 33.8], [0.87, 11.69, 32.69], [0.86, 8.82, 32.26], [2.59, 0.93, 32.47], [2.6, 13.55, 32.68], [2.59, 15.79, 31.56], [2.59, 7.04, 31.72], [0.86, 10.6, 30.47], [0.86, 1.09, 30.63], [0.86, 3.83, 30.48], [0.87, 15.72, 29.84], [2.59, 8.81, 29.84], [2.59, 5.41, 29.51], [0.86, 7.21, 28.74], [2.59, 1.46, 28.73], [0.86, 3.28, 27.97], [0.86, 17.04, 27.58], [2.59, 9.91, 27.49], [2.59, 4.81, 26.98], [2.59, 7.44, 26.82], [2.59, 15.44, 26.7], [0.86, 1.78, 25.78], [0.86, 9.78, 25.65], [0.86, 12.42, 25.49], [0.86, 7.31, 24.98], [2.59, 0.18, 24.9], [2.59, 13.98, 24.45], [0.86, 15.73, 23.64], [2.59, 10.06, 23.8], [0.86, 11.77, 23.01], [0.86, 8.52, 22.75], [2.59, 1.15, 22.3], [2.59, 13.26, 21.94], [2.59, 15.84, 21.63], [2.59, 6.84, 22.12], [0.86, 10.19, 20.88], [0.86, 1.3, 20.44], [0.86, 3.81, 21.17], [0.86, 15.95, 19.65], [2.59, 8.47, 20.17], [2.59, 5.27, 20.16], [0.86, 6.94, 19.06]], "largest_force_eV_per_A": 0.04}, "run_times": ["structure search with the learned potential PET-MAD and D3 (90 atoms): 128 s on 16 vCPUs (Intel Xeon).", "r²SCAN+rVV10 relaxation of a slab in our DFT code, 3 runs (42 to 90 atoms): 189 to 985 s each on 16 vCPUs (Intel Xeon).", "r²SCAN+rVV10 single point of a slab in our DFT code, 3 runs (42 to 90 atoms): 47 to 190 s each on 16 vCPUs (AMD EPYC, Intel Xeon)."]}